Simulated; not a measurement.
{"formula": "LaWN3", "space_group": "Pmc2_1", "property": "electric field gradients and quadrupole couplings", "method": {"name": "r²SCAN", "program": "dft", "known_error": "In our tests on 74 crystals, 83 quadrupole couplings of various elements lay typically 10% from the measured ones, and within 25% four times in five, though small ones can be far off."}, "notes": ["The gradients are for atoms at rest. Vzz is the tensor's principal value of largest size. A coupling is the size of eQVzz/h, for the isotope's tabulated quadrupole moment Q (Stone, IAEA, INDC(NDS)-0833, 2021). A site's number counts its element's sites in the structure's order.", "Spin–orbit coupling is left out, which can move the gradients at and beside W. In our tests it moved some heavy elements' by next to nothing, and Bi's in Bi₂Se₃ by over half.", "We haven't compared a gradient at W with measurement, so the known error doesn't cover it."], "caution": "The crystal's structure or ground state is in some doubt; see the notes after the results.", "values": {"sites": {"La": {"Vzz_1e21_V_per_m2": 10.9, "asymmetry": 0.03, "isotope": "139La", "quadrupole_coupling_size_MHz": 54.2, "highest_NQR_line_MHz": 11.6}, "W": {"Vzz_1e21_V_per_m2": 13.5, "asymmetry": 0.44}, "N1": {"Vzz_1e21_V_per_m2": -1.4, "asymmetry": 0.35, "Vzz_axis": "along c", "isotope": "14N", "quadrupole_coupling_size_MHz": 0.69, "highest_NQR_line_MHz": 0.578}, "N2": {"Vzz_1e21_V_per_m2": -2.0, "asymmetry": 0.33, "Vzz_axis": "towards a neighbouring W", "isotope": "14N", "quadrupole_coupling_size_MHz": 0.988, "highest_NQR_line_MHz": 0.823}, "N3": {"Vzz_1e21_V_per_m2": -1.9, "asymmetry": 0.23, "Vzz_axis": "at 15° to its shortest bond (to W)", "isotope": "14N", "quadrupole_coupling_size_MHz": 0.939, "highest_NQR_line_MHz": 0.758}}}, "structure": {"cell": {"a": 3.955, "b": 5.683, "c": 5.81}, "sites": [["La", "2a", 0, 0.2394, 0], ["W", "2b", 0.5, 0.2581, 0.4957], ["N", "2a", 0, 0.252, 0.4343], ["N", "2b", 0.5, 0.0357, 0.728], ["N", "2b", 0.5, 0.4647, 0.1617]], "relaxed_in": "r²SCAN", "starting_structure": "a calculated one from the Alexandria database"}, "ground_state": {"method": "r²SCAN", "program": "dft", "energy_above_hull_meV_per_atom": 12, "magnetic_order": "none"}, "notes_on_the_results": {"notes": ["By Löwdin's projections, N1's p orbital along the axis of Vzz holds 1.44 electrons, and the two across it 1.38 each on average; N2's p orbital along the axis of Vzz holds 1.42 electrons, and the two across it 1.36 each on average; N3's p orbital along the axis of Vzz holds 1.41 electrons, and the two across it 1.36 each on average. These counts move charge from anions to cations, so they compare only between sites with like neighbours, and to about 0.03 electron. In our tests an imbalance of under 0.2 electron followed the gradient poorly.", "The remaining notes are on the crystal's structure and ground state.", "The crystal lies 12 meV per atom above another structure of this formula, one from the Materials Project in space group R3c.", "At its size, the gap in r²SCAN is typically 20 to 40% too narrow, by our tests, and can be under half the real one."]}, "run_times": {"this_property": ["r²SCAN single point with electric field gradients (10 atoms, 280 k-points): 11 s on 4 vCPUs (AMD EPYC).", "r²SCAN single point (10 atoms, 280 k-points): 15 s on 4 vCPUs (AMD EPYC).", "Together these used 1.7 vCPU-minutes."]}}